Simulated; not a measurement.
{"formula": "CaLaCu2Ge4", "space_group": "Amm2", "property": "optical response and colour of a metal", "method": {"name": "r²SCAN", "program": "dft", "known_error": "In our tests on 21 metals, its reflectance near 633 nm missed the measured one by 4 percentage points in the median, but by 19 to 28 in copper, TiN and AuAl₂, and in an earlier test by 38 in VN."}, "notes": ["The spectrum is that of independent particles, without local fields or spin–orbit coupling. The free electrons' damping isn't calculated, but taken as 0.1 eV. The transitions between bands are smeared by 0.1 eV, and their lifetimes, which would smooth peaks and dips, are left out.", "A reflectance is a flat surface's at normal incidence, and the colour is that of its mirror reflection in daylight. They and ε are means over polarisations. The film is free-standing and has that mean ε, and the sunlight is AM1.5G. The sphere is far smaller than the wavelength, and a value for a range is a mean over photon energy.", "r²SCAN puts the filled d bands of Cu too high, so any transitions from them begin too low, in a true metal by some tenths of an eV. r²SCAN misplaces the f levels of La, so the transitions from or to them are unreliable.", "The lowest plasmon is taken as the first energy at which ε₁ rises through zero with an ε₂ under 2, or under 5 if that zero is sharp. The strongest peak of energy loss can lie far higher. Over 8 eV ε₁ often grazes zero, so the plasmon can be many eV wide, and another zero could have counted. Its energy hasn't been tested against measurement."], "values": {"unscreened_plasma_energy_of_free_electrons_eV": 4.05, "least_unscreened_plasma_energy_over_polarisations_eV": 2.8, "polarisation_of_plasmon_and_onset": "along a", "lowest_plasmon_eV": 14.4, "interband_onset_eV": null, "reflectance_percent": {"450 nm": 48, "550 nm": 49, "633 nm": 53, "650 nm": 53}, "permittivity_at_633_nm": {"ε1": 0.39, "ε2": 17}, "interband_ε2": {"0.5 eV": 56, "0.75 eV": 37, "1 eV": 26, "1.25 eV": 21, "1.5 eV": 20, "2 eV": 17, "3 eV": 14, "5 eV": 8.1}, "colour_CIELAB": {"L*": 76, "a*": 2, "b*": 2, "C*": 3}, "sunlight_absorbed_by_an_opaque_piece_percent": 43, "daylight_through_a_10_nm_film_percent": 28, "width_of_hyperbolic_range_eV": 0.0, "absorption_of_a_small_sphere_in_water_um2_per_um3": {"400 to 700 nm": 16, "700 to 1350 nm": 5.6}, "mean_interband_ε2_from_800_to_2500_nm": 30}, "structure": {"cell": {"a": 4.154, "b": 4.336, "c": 17.457}, "sites": [["Ca", "2a", 0, 0, 0], ["La", "2b", 0.5, 0, 0.2105], ["Cu", "2a", 0, 0, 0.7814], ["Cu", "2b", 0.5, 0, 0.4291], ["Ge", "2a", 0, 0, 0.3551], ["Ge", "2a", 0, 0, 0.6446], ["Ge", "2b", 0.5, 0, 0.5647], ["Ge", "2b", 0.5, 0, 0.8575]], "relaxed_in": "r²SCAN", "starting_structure": "a calculated one from the Open Quantum Materials Database"}, "ground_state": {"method": "r²SCAN", "program": "dft", "energy_above_hull_meV_per_atom": 28, "magnetic_order": "none"}, "notes_on_the_results": {"notes": ["The free electrons' plasma energy is 4.05 eV (4.6 along a, 4.5 along b and 2.8 along c). The plasmon is given for light polarised along a, where the crystal conducts best. That polarisation's ε₁ first rises through zero at 2.55 eV, but with an ε₂ of 14 that is too damped to count as a plasmon. The lowest zero that is sharp, or has little loss, is the plasmon at 14.40 eV.", "For light polarised along a, the ε₂ of the transitions between bands is already over 1 at 0.3 eV, the lowest energy that is looked at, so no onset is given. A clear window, in which it stays under 1 just above the plasmon, is looked for only where the plasmon lies under 5 eV.", "At 633 nm, by axis, ε is −4.7 + 20i along a, −3.2 + 11i along b and 9.1 + 20i along c. Depending on the polarisation, it reflects 59% along a, 51% along b and 49% along c, a contrast of 10 points.", "The absorption of a small sphere of it in water has no strong, clear peak between 0.5 and 5 eV, but rises to 65 μm² per μm³ by 5 eV. The sphere's plasmon needs ε₁ near −3.5 and a small ε₂.", "From 0.94 eV to 3.97 eV, ε₁ is negative for one polarisation and positive for another. But to count as hyperbolic it has to be larger in size than ε₂ in both, and no such range is 0.05 eV wide. Within that stretch it comes nearest at 1.50 eV, where ε is −3.8 + 28i along a, −13 + 16i along b and 12 + 16i along c."]}, "run_times": {"this_property": ["r²SCAN single point with independent-particle optics (8 atoms, 384 k-points, 192-point k-mesh for the optics, 121 bands, k·p interpolation between the k-points): 66 s on 4 vCPUs (AMD EPYC)."]}}